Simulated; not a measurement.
{"formula": "Ca2InIrO6", "space_group": "P2_1/c", "property": "Bader charges", "method": {"name": "r²SCAN, with Bader's analysis of the density", "program": "our DFT code", "known_error": "In our tests on over 100 crystals, our DFT code's and VASP's mean charges of an element differed by 0.01 e in the median, and by about 0.3 e at most, in perchlorates, where our DFT code's match a calculation with all the electrons."}, "notes": ["A Bader charge is not an oxidation state: in a salt it's usually smaller, and in an alloy it also counts how the atoms share the space.", "Our own script averages the atoms' charges, and gives any maximum of the density on a bond between two like atoms of a non-metal or metalloid to those atoms.", "The values leave out spin–orbit coupling.", "The remaining notes are on the crystal's structure and ground state.", "The magnetic orders were compared without spin–orbit coupling, which is strong on Ir, and can change which is lowest.", "r²SCAN can choose the wrong magnetic order, or give one to a crystal that really has none."], "caution": "The crystal's structure or ground state is in some doubt; see the notes after the results.", "structure": {"cell": {"a": 5.457, "b": 5.712, "c": 9.507, "beta": 124.29}, "sites": [["Ca", "4e", 0.2641, 0.0592, 0.7499], ["In", "2a", 0, 0, 0], ["Ir", "2d", 0.5, 0, 0.5], ["O", "4e", 0.1519, 0.0471, 0.2603], ["O", "4e", 0.2625, 0.6846, 0.0497], ["O", "4e", 0.3773, 0.2098, 0.0622]], "relaxed_in": "r²SCAN", "starting_structure": "a calculated one from the Alexandria database"}, "values": {"mean_charges_e": {"Ca": 1.6, "In": 1.96, "Ir": 2.05, "O": -1.2}, "mean_basin_volumes_Å3": {"Ca": 11.5, "In": 11.4, "Ir": 11.3, "O": 12.8}}, "ground_state": {"method": "r²SCAN", "program": "our DFT code", "energy_above_hull_meV_per_atom": 36, "magnetic_order": "antiferromagnetic"}, "notes_on_the_results": {"notes": ["The remaining notes are on the crystal's structure and ground state.", "The ground state's band edges weren't searched for again with spin–orbit coupling, so its gap with that may be too wide.", "Without a U, the gap in r²SCAN of a compound with moments on an open d shell can be several times too narrow.", "By the formula's charges, its Ir has four 5d electrons, and in an octahedron spin–orbit coupling usually leaves such an ion with no moment (J = 0). So the real crystal may well have no moments on Ir, and no order of them. In our tests K₂OsBr₆ and Ba₂YIrO₆ kept their moments even with the coupling, though both are really non-magnetic (Warzanowski et al., doi:10.1103/PhysRevB.108.125120, 2023; and Hammerath et al., arXiv:1707.06027, 2017)."]}, "run_times": {"this_property": ["Our DFT code, r²SCAN single point with Bader charges (40 atoms, 200 k-points, spin-polarised): 3.0 min on 16 vCPUs (AMD EPYC)."]}}